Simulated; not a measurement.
{"fragment": "OH", "formula": "HO", "covered_by": "O*, 10 in the cell, or 9.9 a nm²", "face": "Rh(111)", "about": "Part of a network of reactions for the thermal atomic layer deposition of Rh on itself. The slab was cut from the crystal at rev-vdW-DF2's lattice (a = 3.811 Å), and is 6.6 Å thick, with its lowest 50% of atoms held. In rev-vdW-DF2's tests of this slab with Cl, CO and an adatom, a finer k-mesh than the energies' moved an energy of adsorption by up to 0.01 eV (0.6%), a wider cell (where the site was the same) by 0.04 eV (2.1%), and more held layers by 0.06 eV (3.0%), where the percentages are of those energies' mean size. The clean slab has no moment in rev-vdW-DF2, but r²SCAN+rVV10 has a magnetic state that is 3 meV an atom lower, which isn't used.", "method": "Plane-wave PAW DFT in our DFT code. rev-vdW-DF2 made the structures and vibrations, from starts that learned potentials proposed, and r²SCAN+rVV10, optB88-vdW and RPBE are single points on those structures. optB88-vdW is close kin to rev-vdW-DF2, so their agreement shows little. RPBE has no dispersion, so it binds large fragments too weakly, to the slab and to each other. A star marks what is adsorbed. Energies are electronic, with no zero-point energy unless they say so. PET-MAD ran with D3 dispersion. The slab is Rh64, with its lowest 32 atoms held, in a cell of 1.01 nm² by 22.5 Å, with a dipole correction. Its k-mesh is 2×2 shifted for structures and 3×3 shifted for energies, which are extrapolated from a Gaussian smearing of 0.2 eV. Each energy had a search for lower electronic states. rev-vdW-DF2's also tested for a magnet, and the other methods have spin only where it found one. In a bond or a structure the slab's atoms are marked (s) and the layer's (l), and z is from the slab's highest atom under the layer alone. Atoms count as bonded within 1.22 times the sum of their covalent radii plus 0.1 Å, and hollows of different stacking aren't told apart. Wavenumbers are with the slab held still, so by the reduced mass the stretch of a bond to one of its atoms is too low, by up to about half where that atom is much the lighter. The layer is held still too, so the stretch of a heavy atom's bond to one of its light atoms can be several times too low. The layer's copies are spectators, and whatever the equation names is added to them. Every structure has that same count, which stay whole on the slab but are arranged anew, and its energy is taken against the layer alone, as its own search arranged it, which needn't be the lowest way. What is added can squeeze the spectators into the rest of a small cell, which can cost more than on a wide face at this coverage. Only a metal atom that is added, bare or in a complex, may bond to spectators, and not if one of its ligands is their like. Any other bond to one counts as another species, and so as another step. Whether such a layer would form, or last at a process's temperature, isn't tested here.", "the_layer_alone_in_rev-vdW-DF2": {"copies_by_their_bonds": {"O to 3 Rh": 10}}, "known_errors": ["Against 9 binding energies of H, O and small molecules on Ru, Rh and Ir, derived from measurements, the mean absolute error was 0.33 eV (29% of the mean size) in rev-vdW-DF2, 0.49 (43%) in r²SCAN+rVV10, 0.33 (29%) in optB88-vdW and 0.29 (25%) in RPBE. In rev-vdW-DF2, all of them were too strong. RPBE's error is mostly that of NH₃ and two alkanes, which it binds too weakly or not at all. In rev-vdW-DF2, 7 differences between them of over 0.2 eV (0.61 on average) were 25% off, and 100% had the right sign. So rev-vdW-DF2 missed our pass mark (0.2 eV and 25%, with differences under 50% off and 85% right in sign). Trends between faces are barely tested. No measured case had a halogen, a precursor or a large ligand, or was on Mo or a compound.", "That check is of clean faces. Among spectators only two values were checked, water's binding among O on Ru and CO's barrier to burning among O on Rh (with 0.44 of a layer, against the measured 0.5), and the mean absolute error was 0.18 eV (20% of the mean size) in rev-vdW-DF2, 0.33 (37%) in r²SCAN+rVV10, 0.18 (21%) in optB88-vdW and 0.27 (30%) in RPBE. These are too few for a pass.", "A lower arrangement may exist. A fragment that is no step's reactant has seldom had such a start.", "Of 161 random states and tops on covered faces, a search twice as long from another seed found one lower by over 0.1 eV for 29 (18%), by 1.12 eV at most, and only a higher one for 25. It found one for 1 of the 2 that had none.", "In 14 random cases with no spin in the narrower cells, VASP's r²SCAN+rVV10 gave the saddles' heights over their two ends within 0.008 eV of this program's on average (1.0% of their mean size), and 0.04 eV at worst."], "search": "The learned potential PET-MAD relaxed 56 starts, and then 32 changes to the lowest. Some were set aside, as it bonded to a spectator (5 starts). Another learned potential relaxed the lowest again. DFT relaxed 5 of the proposed structures.", "reaction": "H2O(g) → OH* + 0.5 H2(g)", "its_energy_eV": {"covered": {"rev-vdW-DF2": 0.83, "r²SCAN+rVV10": 0.63, "optB88-vdW": 0.81, "RPBE": 1.42, "range": "0.79 eV, 86% of their mean size (0.20 eV without RPBE)", "signs": "agree"}, "clean": {"rev-vdW-DF2": -0.02, "r²SCAN+rVV10": -0.18, "optB88-vdW": -0.05, "RPBE": 0.53}}, "rise_from_the_clean_face_eV": {"rev-vdW-DF2": 0.84, "r²SCAN+rVV10": 0.81, "optB88-vdW": 0.86, "RPBE": 0.88, "range": "0.07 eV, 8% of their mean size (0.05 eV without RPBE)", "signs": "agree"}, "in_rev-vdW-DF2": {"bonded": "O to 2 Rh", "bonded_on_the_clean_face": "O to 3 Rh", "bonds_to_the_slab_Å": {"O1–Rh(s)": [2.09, 2.09]}, "own_bonds_Å": {"O1–H2": 0.98}, "bader_charge_e": -0.35, "bader_charges_e": {"O1": -0.91, "H2": 0.56}, "work_function_eV": {"the_layer_alone": 6.58, "with_it": 6.3}, "wavenumbers_cm-1": "159 283 425 695 738 3539", "to_the_nearest_spectators_Å": ["O1–O(l) 2.81", "O1–O(l) 2.84", "H2–O(l) 2.87"], "structure_Å": "O1 0.00 0.00 1.56; H2 -0.72 0.41 2.10; Rh(s) -0.76 -1.04 -0.08; Rh(s) 0.52 1.18 -0.08; O(l) -2.12 -1.78 1.10; O(l) 0.45 2.76 1.08; O(l) -2.17 2.69 1.12"}, "run_times": ["a search for a fragment's layers with the learned potential PET-MAD (84 atoms): 712 s on 16 vCPUs (AMD EPYC).", "anneals by molecular dynamics, and relaxations with a learned potential, and not DFT (74 atoms): 93 s on one shared H100.", "relaxations with a learned potential, and not DFT, 2 runs (74 to 76 atoms): 1 to 2 s each on one shared H100.", "rev-vdW-DF2 relaxation of a slab in our DFT code, 10 runs (74 to 76 atoms): 32 to 113 s each on 16 vCPUs (AMD EPYC, Intel Xeon).", "rev-vdW-DF2 single point on a slab in our DFT code, with a search for lower electronic states, 3 runs (74 to 76 atoms): 22 to 280 s each on 16 vCPUs (AMD EPYC).", "a search for a fragment's poses with the learned potential PET-MAD (66 atoms): 67 s on 16 vCPUs (AMD EPYC).", "a search for a fragment's poses among spectators with the learned potential PET-MAD (76 atoms): 106 s on 16 vCPUs (Intel Xeon).", "r²SCAN+rVV10 single point on a slab in our DFT code, with a search for lower electronic states, 2 runs (74 to 76 atoms): 106 to 436 s each on 16 vCPUs (AMD EPYC, Intel Xeon).", "optB88-vdW single point on a slab in our DFT code, with a search for lower electronic states, 2 runs (74 to 76 atoms): 52 to 153 s each on 16 vCPUs (AMD EPYC, Intel Xeon).", "RPBE single point on a slab in our DFT code, with a search for lower electronic states, 2 runs (74 to 76 atoms): 33 to 99 s each on 16 vCPUs (AMD EPYC, Intel Xeon).", "rev-vdW-DF2 force constants of an adsorbate by finite differences in our DFT code (76 atoms): 395 s on 16 vCPUs (Intel Xeon)."]}